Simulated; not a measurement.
{"formula": "Au2O2(SO4)", "space_group": "Pc", "property": "band gap under pressure", "method": {"name": "r²SCAN, from cells of slightly less and more volume with the shape and atoms relaxed, at 0 K", "program": "dft", "known_error": "In our tests of r²SCAN on nine mostly stiff crystals without moments, the gap's dE/d ln V was on average 1.0 eV from the measured one and its dE/dP 7 meV per GPa, though a soft crystal's error per GPa can be many times that."}, "notes": ["The slopes leave out spin–orbit coupling, which can change them.", "The remaining notes are on the crystal's structure and ground state.", "In our tests on compounds of Rh, Ir, Pd, Pt or Au with oxygen or a halogen, the gap in r²SCAN was typically 30 to 50% narrower than HSE06's, which may itself be too wide."], "values": {"gap_slope_with_pressure_meV_per_GPa": 30.5, "gap_slope_with_log_volume_eV": -1.15, "least_direct_gap_slope_with_log_volume_eV": -1.22, "hydrostatic_bulk_modulus_GPa": 37.6}, "structure": {"cell": {"a": 7.077, "b": 4.566, "c": 7.755, "beta": 104.54}, "sites": [["Au", "2a", 0, 0.1691, 0], ["Au", "2a", 0.3582, 0.3209, 0.6098], ["S", "2a", 0.6826, 0.175, 0.1979], ["O", "2a", 0.1176, 0.5056, 0.1365], ["O", "2a", 0.2415, 0.0123, 0.9632], ["O", "2a", 0.5167, 0.3253, 0.2444], ["O", "2a", 0.6334, 0.1351, 0.6498], ["O", "2a", 0.7341, 0.3239, 0.0454], ["O", "2a", 0.8536, 0.1838, 0.3543]], "relaxed_in": "r²SCAN", "starting_structure": "a calculated one from the Alexandria database"}, "ground_state": {"method": "r²SCAN", "program": "dft", "energy_above_hull_meV_per_atom": 80, "band_gap_eV": 1.32, "band_gap_with_spin_orbit_eV": 1.3, "magnetic_order": "none"}, "notes_on_the_results": {"notes": ["With 2% less and more volume (steps of 0.02 in ln V), and the shape and atoms relaxed, the pressure changes by +0.81 and −0.70 GPa, which is a bulk modulus of 37.6 GPa. Each 1% of volume changes a by 0.12%, b by 0.15% and c by 0.80%, and the angles too.", "The r²SCAN gap changes by +23 meV when squeezed and by −23 meV when stretched, so dE/d ln V is −1.15 eV and dE/dP is 30.5 meV per GPa.", "The least direct gap changes by +25 meV when squeezed and by −24 meV when stretched, so its dE/d ln V is −1.22 eV and its dE/dP is 32.4 meV per GPa."]}, "run_times": {"this_property": ["r²SCAN relaxation in a fixed cell, 7 runs (18 atoms, 160 k-points): from 20 s (2 steps) to 42 s (6 steps) on 16 vCPUs (AMD EPYC), summing to 3.6 min.", "r²SCAN single point with band energies, 3 runs (18 atoms, 36 k-points, bands at 47 k-points): 10 to 11 s each on 16 vCPUs (AMD EPYC), summing to 32 s.", "Together these used 66 vCPU-minutes."]}}